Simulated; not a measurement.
{"formula": "Fe2GeO4", "space_group": "I4_1/a", "property": "surface energy and band edges", "of": {"face": "(1 0 1)", "terminations": ["half a plane of Fe, with 4 O at 1.24 Å beneath it as cut", "half a plane of Fe, with 4 O at 1.24 Å beneath it as cut"]}, "method": {"name": "r²SCAN+U (U = 2.5 eV on Fe) on a slab", "program": "dft"}, "notes": ["Those differ slightly, which adds to the error of any difference between the runs, and can by itself fail a check.", "The cut leaves half of one plane on each side, and a face that ends in a whole plane can have very different values.", "The cut breaks 29.2 Fe–O (2.11 to 2.16 Å) bonds per nm², for the two new faces together.", "The slab's two sides end in the same planes, but their atoms may lie differently, so its energy and stress are their means, and any pair of numbers has one for each.", "In the slab's middle, the orbitals that have a U started from the crystal's own filling. Near its faces they went on from a thinner slab's, which had started from that too. The free atoms were slightly shaken. The outer ions' other fillings weren't searched, and one may lie lower.", "The slab is bare and stoichiometric. A learned potential (PET-OMat) chose its cut and starting positions, from which r²SCAN+U relaxed it, with its middle held.", "The remaining notes are on the crystal's structure and ground state.", "In our tests on oxides, the gap in r²SCAN with a U missed measured ones by 0.5 eV on average, and was about as often too wide as too narrow.", "r²SCAN+U can choose the wrong magnetic order, or give one to a crystal that really has none.", "With a U, an order of the d orbitals can distort a crystal far more than it really does."], "caution": "Some of these results are doubtful; see the notes after them.", "values": {"mean_surface_energy_J_per_m2": null, "ionisation_energy_eV": null, "electron_affinity_eV": null}, "structure": {"origin_choice": 2, "cell": {"a": 5.953, "c": 8.469}, "sites": [["Fe", "8c", 0, 0, 0], ["Ge", "4b", 0, 0.25, 0.625], ["O", "16f", 0.0054, 0.0062, 0.7463]], "relaxed_in": "r²SCAN+U (U = 2.5 eV on Fe)", "starting_structure": "a measured one from the Crystallography Open Database", "slab": {"atoms": 140, "thickness_A": 24.4, "surface_cell": {"a": 5.97, "b": 10.31, "gamma": 89.8}}}, "ground_state": {"method": "r²SCAN+U", "program": "dft", "energy_above_hull_meV_per_atom": 0, "magnetic_order": "antiferromagnetic"}, "notes_on_the_results": {"notes": ["The slab, or the cell that it's set against, may not have kept the crystal's state of spins and orbitals. So its figures are unreliable, and none is given as a value.", "The remaining notes are on the crystal's structure and ground state.", "The crystal's structure is within 0.1 Å of space group Fd-3m.", "The crystal's relaxation began in space group Fd-3m with 14 atoms in the primitive cell, and didn't keep that symmetry.", "Learned potentials relaxed some other structures of this formula and put them higher, and DFT didn't calculate them, so one may still be lower.", "The lowest calculated mixture of competing phases rests on the fitted energy of Fe, with which that metal's compounds are usually off by 0.1 eV for each of its atoms, and seldom by over 0.3. Alloys and other metal-rich compounds of Fe are left out in r²SCAN+U, and one of them might lower the mixture."], "on_the_method": {"known_error": "None applies, since it gives no value."}}, "run_times": {"this_property": ["The learned potential PET-OMat, first guess at the structure, which DFT may not use (28 atoms): 8 s on 4 vCPUs (Intel Xeon).", "The learned potential PET-OMat, screening and relaxations of candidate slabs, 4 runs: from 91 s (at most 96 atoms, 1 face) to 7.9 min (at most 200 atoms, 7 faces) on 16 vCPUs (AMD EPYC), summing to 16 min.", "r²SCAN+U single point, 28 runs (spin-polarised): from 18 s (28 atoms, 54 k-points) to 31 min (140 atoms, 8 k-points, cell with vacuum) on 16 vCPUs (AMD EPYC), summing to 2.7 h.", "r²SCAN+U single point, 2 runs (140 atoms, spin-polarised, cell with vacuum): 63 min (49 k-points) and 1.9 h (60 k-points) on 32 vCPUs.", "r²SCAN+U relaxation in a fixed cell, 16 runs (spin-polarised): from 84 s (28 atoms, 40 k-points, 5 steps) to 23 min (84 atoms, 6 k-points, cell with vacuum, 13 steps) on 16 vCPUs (AMD EPYC), summing to 2.6 h.", "r²SCAN+U single point with band energies, 6 runs (spin-polarised): from 15 s (28 atoms, 30 k-points, bands at 1 k-point) to 20 min (140 atoms, 16 k-points, bands at 20 k-points, cell with vacuum) on 16 vCPUs (AMD EPYC), summing to 62 min.", "HSE06 single point with band energies (28 atoms, 30 k-points, bands at 3 k-points, spin-polarised): 2.8 min on 16 vCPUs (AMD EPYC).", "PBEsol+U single point, 2 runs (28 atoms, 8 k-points, spin-polarised): 8 to 13 s each on 4 vCPUs (Intel Xeon).", "PBEsol+U search for the lowest filling of the orbitals (28 atoms, 8 k-points, spin-polarised, light settings): 75 s on 4 vCPUs (Intel Xeon).", "HSE06 single point with band energies (28 atoms, 30 k-points, bands at 3 k-points, spin-polarised): 12 min on 16 vCPUs (AMD EPYC).", "HSE06 single point, with its SCF unconverged, 2 runs (84 atoms, 4 k-points, spin-polarised, cell with vacuum): 24 to 35 min each on 32 vCPUs (AMD EPYC).", "HSE06 single point, with its SCF unconverged, 4 runs (56 atoms, 9 k-points, spin-polarised, cell with vacuum): 9.7 to 21 min each on 16 vCPUs (AMD EPYC), summing to 61 min.", "r²SCAN+U single point (84 atoms, 100 k-points, spin-polarised, cell with vacuum): 3.4 h on 32 vCPUs (Intel Xeon).", "Together these used 358 vCPU-hours.", "These runs were for 7 cuts of its faces together."]}}